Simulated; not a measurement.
{"formula": "NbFeIr", "space_group": "Imma", "property": "magnetic ground state among collinear orders", "method": {"name": "r²SCAN", "program": "dft", "known_error": "On metals of V to Ni other than oxides and halides in our tests, it told rightly whether a magnet has a net moment or is an antiferromagnet in 82 of 96, made strong magnets' net moments 14% too large on average, and gave moments to 13 of 22 that have no magnetic order. Its competing phases and elements may have used any of our builds. Put on one zero, their energies agreed within 0.13 meV per atom in nine of ten, but about one magnetic run in fifty ended in another state."}, "notes": ["The moments are spins alone, and a site's is that within a sphere whose radius is about 0.4 of its atom's shortest bond.", "The values with spin–orbit coupling rest on a further run, with no atom moved and the spins started along c. All the others leave it out.", "Moments that are too large can reverse the polarisation's sign, as they do in iron.", "r²SCAN puts the magnetic metals Cr, Fe and Co too low in energy beside many of their compounds, so one that has been made can seem unstable, most of all where that element is among its competing phases.", "In our tests r²SCAN made most magnetic metals' net moments too large, a few by over half. A weak moment can be several times too large, and even a large one may not be real."], "caution": "Some of these results are doubtful; see the notes after them.", "structure": {"cell": {"a": 4.823, "b": 5.289, "c": 6.964}, "sites": [["Nb", "4e", 0, 0.25, 0.6193], ["Fe", "4c", 0.25, 0.25, 0.25], ["Ir", "4a", 0, 0, 0]], "relaxed_in": "r²SCAN", "starting_structure": "a calculated one from the Alexandria database"}, "values": {"magnetic_order": "ferromagnetic", "kind_of_order_is_decided_in_this_method": true, "net_moment_μB_per_formula_unit": 2.29, "magnetisation_T": 0.6, "site_moments_μB": {"Nb": -0.33, "Fe": 2.68, "Ir": 0.14}, "spin_polarisation_at_fermi_level_percent": -5, "with_spin_orbit": {"sizes_of_spin_moments_μB": {"Nb": 0.31, "Fe": 2.67}, "net_spin_moment_μB_per_formula_unit": 2.3}, "without_it_on_the_same_k_points": {"sizes_of_spin_moments_μB": {"Nb": 0.36, "Fe": 2.67}, "net_spin_moment_μB_per_formula_unit": 2.24}, "list_of_orders": [{"order": "parallel spins", "energy_meV_per_magnetic_atom": 0}, {"order": "spins opposed in none of the Fe–Fe pairs at 2.41 Å, 1/4 at 4.37 Å and half at 5.29 Å", "energy_meV_per_magnetic_atom": 16.5}, {"order": "spins opposed in none of the Fe–Fe pairs at 2.41 Å, half at 4.37 Å and all at 5.29 Å", "energy_meV_per_magnetic_atom": 28}, {"order": "spins opposed in half of the Fe–Fe pairs at 2.41 Å, half at 4.37 Å and none at 5.29 Å", "energy_meV_per_magnetic_atom": 62}, {"order": "spins opposed in all of the Fe–Fe pairs at 2.41 Å, all at 4.37 Å and none at 5.29 Å", "energy_meV_per_magnetic_atom": 69}]}, "ground_state": {"method": "r²SCAN", "program": "dft", "energy_above_hull_meV_per_atom": 63}, "notes_on_the_results": {"notes": ["By their coarse meshes of k-points, the list's energies can be several meV off.", "The polarisation is averaged over about 0.1 eV, and is negative since it favours the minority spin.", "The opposed moments on Nb are too small to count in the order's name, and over 0.5 μB they would make it ferrimagnetic.", "This is the lowest state found from 12 collinear starts. The list's distances and energies, per Fe, are from rougher runs with fewer k-points, on the structure relaxed from parallel spins. With the two compared states relaxed and with the full k-points, the best other state of short period (spins opposed in none of the pairs at 2.41 Å, half at 4.37 Å and all at 5.29 Å) lies 24 meV per Fe higher. An order that turns over less often, as with two layers up and two down, or unevenly, as with one spin in four, lies closer to parallel spins, at +14.3 meV per Fe with the full k-points, but isn't counted as the best other state. The list leaves out further states, from +70 up."]}}